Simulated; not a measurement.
{"formula": "LaWBO6", "space_group": "P2_1", "property": "Seebeck coefficient against doping and temperature", "of": {"carriers": "electrons"}, "method": {"name": "Boltzmann equation at a constant relaxation time, on HSE06's bands with spin–orbit coupling, as our own script fitted them to its levels and r²SCAN's", "program": "The DFT code and BoltzTraP2 26.3.1", "known_error": "In our only tests with gaps over 1 eV in r²SCAN, on three oxides and TiCoSb, whose gaps reach 2.2 eV, it fell short of all 14 measured coefficients, typically by a third. Our checks add no k-points between the lines that a note describes, so a value can occasionally be off by several times what they show, above all where many bands cross near an edge, as in a supercell."}, "notes": ["Each mass is that of one parabolic band with as many electrons and the same conductivity or Seebeck coefficient.", "While one sign of carrier conducts, the coefficient depends on how the relaxation time changes with energy, and not on its length. The second set of values has scattering in proportion to the density of states, which in doped crystals missed measurements by more, nearly always falling short, and sometimes had the wrong sign.", "Doping only moves the Fermi level in the static crystal's bands, which is crude at 10²¹ per cm³. Phonon drag and polarons are left out, and whether the crystal can be so doped or so heated isn't calculated.", "The remaining notes are on the crystal's structure and ground state.", "In a wide-gap oxide of Ti, V, Nb, Ta, Mo or W, the gap in r²SCAN is typically 0 to 15% below the measured edge of absorption, by our tests."], "caution": "Some of these results are doubtful; see the notes after them.", "values": {"net_doping_per_cm3": [1e+18, 1e+19, 1e+20, 1e+21], "seebeck_coefficient_microvolt_per_K": {"300 K": [-686, -488, -290, -100], "600 K": [-747, -549, -350, -154], "900 K": [-785, -587, -389, -193]}, "seebeck_coefficient_with_scattering_by_density_of_states_microvolt_per_K": {"300 K": [-655, -457, -264, -85], "600 K": [-721, -523, -325, -129], "900 K": [-756, -558, -360, -163]}, "seebeck_coefficient_by_axis_microvolt_per_K": {"best conducting": {"300 K": [-690, -492, -294, -104], "600 K": [-756, -558, -359, -165], "900 K": [-798, -600, -402, -207]}, "second": {"300 K": [-683, -484, -287, -90], "600 K": [-726, -527, -328, -122], "900 K": [-745, -547, -348, -142]}, "third": {"300 K": [-590, -392, -198, null], "600 K": [null, null, null, null], "900 K": [null, null, null, null]}}, "conductivity_over_relaxation_time_1e18_per_ohm_m_s": {"300 K": [0.0099, 0.099, 1.0, 10], "600 K": [0.0097, 0.097, 0.97, 9.4], "900 K": [0.009, 0.09, 0.89, 8.6]}, "conductivity_over_relaxation_time_by_axis_1e18_per_ohm_m_s": {"best conducting": {"300 K": [0.02, 0.2, 2.1, 22], "600 K": [0.021, 0.21, 2.1, 21], "900 K": [0.02, 0.2, 2.0, 20]}, "second": {"300 K": [0.0086, 0.086, 0.87, 8.7], "600 K": [0.0078, 0.078, 0.77, 7.0], "900 K": [0.0062, 0.062, 0.61, 5.4]}, "third": {"300 K": [0.00063, 0.0062, 0.054, null], "600 K": [null, null, null, null], "900 K": [null, null, null, null]}}, "fermi_level_above_the_conduction_band_bottom_eV": {"300 K": [-0.14, -0.08, -0.02, 0.08], "600 K": [-0.33, -0.21, -0.09, 0.06], "900 K": [-0.54, -0.36, -0.18, 0.02]}, "conductivity_mass_in_electron_masses": {"300 K": [2.9, 2.9, 2.8, 2.7], "600 K": [2.9, 2.9, 2.9, 3.0], "900 K": [3.1, 3.1, 3.2, 3.3]}, "seebeck_mass_in_electron_masses": {"300 K": [4.4, 4.4, 4.4, 3.6], "600 K": [3.6, 3.6, 3.5, 3.2], "900 K": [3.2, 3.2, 3.2, 3.0]}, "highest_power_factor_over_relaxation_time_1e10_W_per_m_K2_s": {"300 K": 12, "600 K": 23, "900 K": 32}, "doping_at_that_power_factor_per_cm3": {"300 K": 4e+20, "600 K": 8e+20, "900 K": 1e+21}, "seebeck_coefficient_at_that_power_factor_microvolt_per_K": {"300 K": -164, "600 K": -173, "900 K": -193}, "gap_of_these_bands_eV": 5.43}, "structure": {"cell": {"a": 6.033, "b": 4.103, "c": 9.465, "beta": 99.82}, "sites": [["La", "2a", 0.1425, 0, 0.1981], ["W", "2a", 0.2878, 0.9366, 0.6449], ["B", "2a", 0.3838, 0.4169, 0.0015], ["O", "2a", 0.0596, 0.0123, 0.7455], ["O", "2a", 0.1756, 0.5175, 0.0043], ["O", "2a", 0.2322, 0.0145, 0.4586], ["O", "2a", 0.2812, 0.5054, 0.6591], ["O", "2a", 0.4273, 0.5183, 0.2691], ["O", "2a", 0.436, 0.0917, 0.0331]], "relaxed_in": "r²SCAN", "starting_structure": "a calculated one from the Materials Project"}, "ground_state": {"method": "r²SCAN", "program": "dft", "energy_above_hull_meV_per_atom": 3, "magnetic_order": "none"}, "notes_on_the_results": {"notes": ["The bands are r²SCAN's, corrected by a fit to HSE06's own levels at 38 k-points. Near the edges the fit misses a point that is left out of it by about 5 meV, on average.", "The bands have a gap of 5.43 eV, against a gap of 4.36 eV in r²SCAN with spin–orbit coupling. HSE06 places f bands only roughly, so these results would be unreliable if the narrow f bands of La lay near a band edge, which this calculation doesn't tell.", "Within 0.3 eV of their bottom, the conduction bands have minima at a point near k = (0.07, 0, 0.13) (one valley, in one spin–orbit branch), at Γ (one valley, 0.03 eV higher) and at Γ (one valley, 0.26 eV higher). Here k is in the reciprocal axes of the conventional cell. Valleys with a barrier of under 15 meV between them count as one. Where the coupling parts the spins, a valley that is named for a point may lie beside it. Where two bands cross, the interpolation can make the crossing look like a valley.", "The sums count the calculated bands' states within 1.2 eV of the band edges, with BoltzTraP2's limit on the Fermi function's argument (fd._FD_XMAX) set to 60. For the second set, our script finds the mean squared velocity at each energy in bins of 0.005 meV, on up to eight randomly shifted k-meshes.", "BoltzTraP2 interpolated the bands from 628 k-points that symmetry leaves distinct, and misses further points near the edges by about 1 meV. The crystal's lattice planes lie up to 9.3 Å apart, so each k-point near a band edge was put on a line of 12 across the zone, at right angles to those planes. As a check, the sums were repeated with lines of half as many, and with a Fourier series that is smoother from one line to the next, each time with other random shifts. That changes the given tables of Seebeck coefficients and conductivities by 3% or less, with a coefficient's size taken as at least 86 μV/K and at most 500. The values along an axis are null wherever it conducts under 2% as well as the best, since the fit's errors of a few meV can exceed the bands' own dispersion along it.", "The values without an axis are for grains of all orientations side by side. In so low a symmetry the axes are the conductivity's principal ones, which are found anew at each doping and temperature. It can conduct under 5% as well along the third as it does at best, so the coefficient there is of little use.", "The highest power factor is sought among the dopings of 10¹⁷ to 10²¹ per cm³ that give the coefficient the carriers' own sign, and leave the Fermi level within 0.5 eV of the gap. At 900 K it is still rising at one of those limits."]}, "run_times": {"this_property": ["r²SCAN+SOC single point with band energies, 7 runs (18 atoms, 48 k-points): from 30 s (bands at 18 k-points) to 84 s (bands at 72 k-points) on 16 vCPUs, summing to 5.7 min.", "Gaussian-process model of a hybrid's correction to the bands, 3 runs: 2 to 3 s each on 4 vCPUs (AMD EPYC), summing to 8 s.", "HSE06+SOC single point with band energies, 2 runs (18 atoms, 18 k-points, light settings): 5.3 min (bands at 12 k-points) and 7.4 min (bands at 18 k-points) on 16 vCPUs (Intel Xeon).", "r²SCAN+SOC single point with band energies, 4 runs (18 atoms, 48 k-points): from 59 s (bands at 91 k-points) to 2.8 min (bands at 90 k-points) on 16 vCPUs (Intel Xeon), summing to 6.2 min.", "BoltzTraP2, band interpolation and Boltzmann transport, 3 runs (18 atoms, 32 bands): from 54 s to 66 s (both of those: 628 irreducible k-points) on 4 vCPUs (AMD EPYC), summing to 3.0 min.", "BoltzTraP2, band interpolation and search for valleys (18 atoms, 32 bands, 272 irreducible k-points): 8 s on 4 vCPUs (AMD EPYC).", "Together these used 6.8 vCPU-hours."]}}